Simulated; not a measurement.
{"formula": "Zr2ON2", "space_group": "P1", "property": "band gap", "method": {"name": "HSE06, without phonons or spin–orbit coupling, but for the values that name the coupling", "program": "dft", "known_error": "In our tests on 150 semiconductors to which it gave 1 to 4 eV, HSE06 missed the measured gap by 0.3 eV on average, and was up to about 1 eV too narrow in ionic ones."}, "notes": ["Coordinates of k are in the reciprocal axes of the conventional cell."], "caution": "The crystal's structure or ground state is in some doubt; see the notes after the results.", "structure": {"cell": {"a": 8.776, "b": 8.777, "c": 8.784, "alpha": 109.26, "beta": 109.42, "gamma": 109.55}, "sites": [["Zr", "1a", 0, 0, 0], ["Zr", "1a", 0.0013, 0.5014, 0.5112], ["Zr", "1a", 0.0399, 0.7513, 0.2844], ["Zr", "1a", 0.2193, 0.4704, 0.2501], ["Zr", "1a", 0.2425, 0.2879, 0.5348], ["Zr", "1a", 0.2484, 0.787, 0.036], ["Zr", "1a", 0.2773, 0.0266, 0.7485], ["Zr", "1a", 0.4685, 0.2497, 0.2164], ["Zr", "1a", 0.4869, 0.5004, 0], ["Zr", "1a", 0.5026, 0.9899, 0.4947], ["Zr", "1a", 0.5292, 0.755, 0.7889], ["Zr", "1a", 0.7117, 0.9684, 0.2524], ["Zr", "1a", 0.7499, 0.712, 0.4634], ["Zr", "1a", 0.7517, 0.2057, 0.9668], ["Zr", "1a", 0.791, 0.5335, 0.7518], ["Zr", "1a", 0.9713, 0.2475, 0.7163], ["O", "1a", 0.2383, 0.2205, 0.2726], ["O", "1a", 0.2599, 0.0358, 0.4814], ["O", "1a", 0.5386, 0.4895, 0.7652], ["O", "1a", 0.5554, 0.2806, 0.0208], ["O", "1a", 0.7222, 0.2733, 0.7377], ["O", "1a", 0.7619, 0.7712, 0.7298], ["O", "1a", 0.7681, 0.7325, 0.2262], ["O", "1a", 0.9474, 0.4671, 0.2242], ["N", "1a", 0.0101, 0.2414, 0.9705], ["N", "1a", 0.0321, 0.7737, 0.5392], ["N", "1a", 0.0427, 0.5305, 0.7724], ["N", "1a", 0.2295, 0.9943, 0.9582], ["N", "1a", 0.2331, 0.2614, 0.7717], ["N", "1a", 0.2697, 0.7295, 0.2672], ["N", "1a", 0.2738, 0.5408, 0.53], ["N", "1a", 0.4539, 0.7227, 0.9865], ["N", "1a", 0.4633, 0.5065, 0.2343], ["N", "1a", 0.4884, 0.9608, 0.7317], ["N", "1a", 0.514, 0.0463, 0.2763], ["N", "1a", 0.7278, 0.4576, 0.4721], ["N", "1a", 0.7375, 0.9634, 0.5154], ["N", "1a", 0.7731, 0.0113, 0.0446], ["N", "1a", 0.9683, 0.2265, 0.4531], ["N", "1a", 0.9829, 0.7618, 0.0349]], "relaxed_in": "r²SCAN", "starting_structure": "a calculated one from the Materials Project"}, "values": {"band_gap_eV": 2.74, "gap_type": "indirect", "valence_top_at": "zone-boundary point k = (−0.5, 0.5, 0.5)", "conduction_bottom_at": "Γ", "least_direct_gap_eV": 2.86, "least_direct_gap_at": "Γ", "band_gap_with_spin_orbit_eV": 2.74}, "ground_state": {"method": "r²SCAN", "program": "dft", "energy_above_hull_meV_per_atom": 7, "band_gap_eV": 2.03, "magnetic_order": "none"}, "notes_on_the_results": {"notes": ["Spin–orbit coupling doesn't change the gap in r²SCAN on this structure, and so is taken not to change HSE06's.", "The remaining notes are on the crystal's structure and ground state.", "The crystal lies 7 meV per atom above another structure of this formula, one from the Materials Project in space group P1 too but with its atoms arranged differently."]}, "run_times": {"this_property": ["HSE06 single point with band energies (40 atoms, 3×3×3 k-mesh, bands at 8 k-points): 2.5 min on 32 vCPUs (Intel Xeon).", "r²SCAN+SOC single point with band energies (40 atoms, 3×3×3 k-mesh, with a search for the band edges over many further k-points): 3.7 min on 16 vCPUs (AMD EPYC).", "Together these used 2.3 vCPU-hours.", "Of these, the runs added for a study of the band edges with spin–orbit coupling (methods run: r²SCAN+SOC) used 59 vCPU-minutes.", "A calculation may also rest on runs that weren't added for it."]}}